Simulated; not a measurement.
{"formula": "MgZnZrO4", "space_group": "Imma", "property": "elastic stiffness", "method": {"name": "r²SCAN, from the stresses under strains of about 1% with the atoms relaxed, at 0 K", "program": "dft", "known_error": "In our tests of r²SCAN on semiconductors and insulators without moments, the bulk modulus was typically 6% from the measured one (167 crystals), and the shear modulus 4%, mostly too high (57)."}, "notes": ["The constants are the independent ones, in Voigt's notation, with x along a and y in the plane of a and b.", "The first three moduli are a polycrystal's, as Hill's means of Reuss's and Voigt's bounds, and they give the sound speeds and the Debye temperature. The hydrostatic bulk modulus is a single crystal's, in the limit of zero pressure. The minimum conductivity is Cahill's estimate of what vibrations alone would carry in the same solid fully disordered, at high temperature, and isn't the crystal's.", "An elastically stable crystal can still have unstable vibrations.", "The remaining notes are on the crystal's structure and ground state.", "The gap in r²SCAN is typically 20 to 30% too narrow, by our tests."], "values": {"bulk_modulus_GPa": 153, "shear_modulus_GPa": 74.4, "young_modulus_GPa": 192, "poisson_ratio": 0.29, "elastically_stable": true, "elastic_constants_GPa": {"C11": 226, "C12": 80.9, "C13": 113, "C22": 336, "C23": 117, "C33": 210, "C44": 97.1, "C55": 83.2, "C66": 55.3}, "density_g_per_cm3": 4.95, "hydrostatic_bulk_modulus_GPa": 151, "bulk_modulus_bounds_GPa": [151, 155], "shear_modulus_bounds_GPa": [70.9, 77.9], "universal_anisotropy_index": 0.52, "bulk_over_shear_modulus": 2.05, "young_moduli_along_x_y_z_GPa": [164, 270, 135], "linear_compressibilities_along_x_y_z_per_TPa": [2.64, 1.46, 2.52], "longitudinal_sound_speed_km_per_s": 7.14, "transverse_sound_speed_km_per_s": 3.88, "mean_sound_speed_km_per_s": 4.33, "debye_temperature_K": 567, "minimum_lattice_thermal_conductivity_W_per_m_K": 1.6}, "structure": {"cell": {"a": 6.015, "b": 6.316, "c": 8.651}, "sites": [["Mg", "4c", 0.25, 0.25, 0.25], ["Zn", "4e", 0, 0.25, 0.638], ["Zr", "4a", 0, 0, 0], ["O", "8h", 0, 0.0184, 0.2393], ["O", "8i", 0.2327, 0.25, 0.0047]], "relaxed_in": "r²SCAN", "starting_structure": "a calculated one from the Alexandria database"}, "ground_state": {"method": "r²SCAN", "program": "dft", "energy_above_hull_meV_per_atom": 77, "magnetic_order": "none"}, "run_times": {"this_property": ["r²SCAN relaxation in a fixed cell for the elastic constants, 7 runs (14 atoms, 5×5×5 k-mesh): from 4 s (1 step) to 27 s (5 steps) on 16 vCPUs, summing to 79 s."]}}